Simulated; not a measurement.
{"formula": "Ca2V2O7", "space_group": "P-1", "property": "infrared spectrum", "method": {"name": "r²SCAN, from the harmonic vibrations at Γ and the Born charges", "program": "dft", "known_error": "In our tests of r²SCAN on 200 measured infrared and Raman lines of 41 crystals, half of the frequencies were within 1.6% and nine in ten within 7%, soft ones worst, but no intensity was compared with a measurement."}, "notes": ["By symmetry, the optical modes are 33Ag, seen in Raman spectra alone; and 30Au, seen in infrared spectra alone.", "The lines are at their harmonic, transverse frequencies. Stability away from Γ wasn't calculated. Only some are described one by one, mostly the strongest. Intensities are areas, averaged over directions and for a mole of the formula as it's written. A relative one has the largest as 100, and is null where symmetry forbids the line. Only the main shares of the kinetic energy are given. A line with no motion named may still stretch bonds.", "The remaining notes are on the crystal's structure and ground state.", "In our tests on thirteen oxides of pentavalent V, the gap in r²SCAN was from 13% narrower than the measured one to 30% wider, and more often wider."], "caution": "Some of these results are doubtful; see the notes after them.", "values": {"infrared_active_lines": 30, "strongest_line_cm-1": 770, "its_intensity_km_per_mol": 1354, "total_intensity_km_per_mol": 9785, "highest_polar_longitudinal_frequency_cm-1": 992, "lines": [{"frequency_cm-1": 63, "symmetry": "Au", "relative_intensity": 2, "raman_active": false, "kinetic_energy": "Ca 50%, O 35%, V 15%"}, {"frequency_cm-1": 216, "symmetry": "Au", "relative_intensity": 59, "raman_active": false, "kinetic_energy": "Ca 53%, O 25%, V 22%"}, {"frequency_cm-1": 571, "symmetry": "Au", "relative_intensity": 93, "raman_active": false, "kinetic_energy": "O 83%, V 17%", "motion": "stretches V–O"}, {"frequency_cm-1": 657, "symmetry": "Au", "relative_intensity": 72, "raman_active": false, "kinetic_energy": "O 69%, V 31%", "motion": "stretches V–O"}, {"frequency_cm-1": 770, "symmetry": "Au", "relative_intensity": 100, "raman_active": false, "kinetic_energy": "O 66%, V 34%", "motion": "stretches V–O"}, {"frequency_cm-1": 795, "symmetry": "Au", "relative_intensity": 34, "raman_active": false, "kinetic_energy": "O 71%, V 29%", "motion": "stretches V–O"}, {"frequency_cm-1": 826, "symmetry": "Au", "relative_intensity": 83, "raman_active": false, "kinetic_energy": "O 66%, V 34%", "motion": "stretches V–O"}, {"frequency_cm-1": 886, "symmetry": "Au", "relative_intensity": 34, "raman_active": false, "kinetic_energy": "O 87%", "motion": "stretches V–O"}, {"frequency_cm-1": 931, "symmetry": "Au", "relative_intensity": 46, "raman_active": false, "kinetic_energy": "O 68%, V 31%", "motion": "stretches V–O"}, {"frequency_cm-1": 945, "symmetry": "Ag", "relative_intensity": null, "raman_active": true, "kinetic_energy": "O 81%, V 19%", "motion": "stretches V–O"}], "all_absorbing_lines_cm-1": [63, 116, 142, 163, 173, 176, 195, 216, 218, 223, 248, 264, 292, 305, 315, 340, 353, 381, 386, 408, 415, 450, 571, 657, 770, 795, 826, 865, 886, 931], "their_relative_intensities": [2, 3, 1, 2, 27, 19, 11, 59, 4, 11, 16, 9, 28, 11, 14, 1, 1, 4, 3, 1, 13, 3, 93, 72, 100, 34, 83, 18, 34, 46]}, "structure": {"cell": {"a": 6.661, "b": 6.942, "c": 7.023, "alpha": 85.83, "beta": 63.81, "gamma": 82.68}, "sites": [["Ca", "2i", 0.236, 0.448, 0.2374], ["Ca", "2i", 0.244, 0.841, 0.8293], ["V", "2i", 0.2246, 0.9492, 0.3447], ["V", "2i", 0.3021, 0.3335, 0.7337], ["O", "2i", 0.0384, 0.9045, 0.63], ["O", "2i", 0.1402, 0.1809, 0.9214], ["O", "2i", 0.1555, 0.4465, 0.6036], ["O", "2i", 0.2547, 0.7861, 0.1711], ["O", "2i", 0.3643, 0.5061, 0.8603], ["O", "2i", 0.3886, 0.1294, 0.2379], ["O", "2i", 0.4524, 0.8, 0.4364]], "relaxed_in": "r²SCAN", "starting_structure": "a calculated one from the Materials Project"}, "ground_state": {"method": "r²SCAN", "program": "dft", "energy_above_hull_meV_per_atom": 0, "magnetic_order": "none"}, "notes_on_the_results": {"notes": ["The second strongest line, at 571 cm⁻¹, is 93% as strong as the strongest, so a small error could make them change places.", "The Born charges, as means over directions and each element's atoms, are 2.79 for Ca, 3.94 for V and −1.92 for O."]}, "run_times": {"this_property": ["r²SCAN DFPT Γ-point phonons, permittivity and Born charges with their ground state (22 atoms, 36 k-points, 144-point k-mesh for the field's response in a reduced basis): 16 min on 16 vCPUs (AMD EPYC)."]}}